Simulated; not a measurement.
{"formula": "C10H10O2S2", "space_group": "C2/c", "property": "orbital make-up of the electronic states", "method": {"name": "r²SCAN+rVV10, with Löwdin's projections of the states", "program": "our DFT code", "known_error": "In our tests on 61 crystals, our DFT code and VASP agreed within 0.05 eV on a centre and 1 point on a share nine times in ten, but another choice of orbitals often changes a share by 10 to 60% of itself, and typically moves a centre by 0.1 eV, or by 0.3 for an early metal's d and 0.7 for a metal's p."}, "notes": ["Our DFT code projects the states on free atoms' orbitals, made orthogonal by Löwdin's method, and our own script averages over energy, so counts and shares are approximate.", "A shell's centre is the mean energy of the middle 80% of its filled states, over all its element's atoms, and its marks are the means around their 10% and 90% points. Its count includes its share of the bonds, so a formally empty shell has one too.", "What a shell has below the lowest energy that is counted, as in the 2s bands of N, O and F, is left out, so its count can be short.", "Energies are from the valence-band top, and states are counted down to −12 eV. A shell may have gaps between its marks, so its centre is a mean and needn't be a level. Weight in a distant band can pull a mark far out, and the centre too.", "The shares of the highest filled and the lowest empty state are means over any states that are degenerate with them. Those within 0.3 eV can differ, since a flatter band nearby can outweigh that state.", "The rest of the states lies in shells that aren't named, such as most elements' outer s, or in no orbital, as between the atoms.", "The remaining notes are on the crystal's structure and ground state.", "In a crystal of molecules, the gap in r²SCAN+rVV10 was typically 35 to 45% narrower than by G₀W₀ in our tests."], "values": {"filled_shells": {"C 2p": {"electrons_per_atom": 2.8, "centre_eV": -4.99, "lower_mark_eV": -9.1, "upper_mark_eV": -0.6}, "H 1s": {"electrons_per_atom": 0.7, "centre_eV": -6.23, "lower_mark_eV": -9.6, "upper_mark_eV": -3.1}, "O 2p": {"electrons_per_atom": 4.3, "centre_eV": -5.01, "lower_mark_eV": -9.6, "upper_mark_eV": -1.3}, "S 3p": {"electrons_per_atom": 3.7, "centre_eV": -3.45, "lower_mark_eV": -6.9, "upper_mark_eV": -0.5}}, "shares_within_0.3_eV_of_the_valence_band_top_percent": {"C 2p": 58, "O 2p": 21, "S 3p": 18, "H 1s": 2, "the rest": 2}, "shares_within_0.3_eV_of_the_conduction_band_bottom_percent": {"C 2p": 72, "S 3p": 15, "O 2p": 1, "H 1s": 1, "the rest": 11}, "shares_of_the_highest_filled_state_percent": {"C 2p": 49, "S 3p": 24, "O 2p": 23, "H 1s": 2, "the rest": 2}, "shares_of_the_lowest_empty_state_percent": {"C 2p": 75, "S 3p": 14, "O 2p": 1, "the rest": 9}}, "structure": {"cell": {"a": 22.068, "b": 5.265, "c": 9.002, "beta": 111.85}, "sites": [["C", "8f", 0.0325, -0.0043, 0.2417], ["C", "8f", 0.0922, 0.2376, 0.1235], ["C", "8f", 0.0992, 0.4428, 0.0283], ["C", "8f", 0.1465, 0.0845, 0.1815], ["C", "8f", 0.1587, 0.4412, 0.0147], ["H", "8f", 0.0384, 0.1813, 0.6843], ["H", "8f", 0.0608, 0.421, 0.4717], ["H", "8f", 0.0722, 0.0098, 0.359], ["H", "8f", 0.1543, 0.0852, 0.7531], ["H", "8f", 0.1774, 0.4263, 0.4505], ["O", "8f", 0.0351, 0.2081, 0.1455], ["S", "8f", 0.2061, 0.1931, 0.1178]], "relaxed_in": "r²SCAN+rVV10", "starting_structure": "a measured one from the Crystallography Open Database"}, "ground_state": {"method": "r²SCAN+rVV10", "program": "our DFT code", "energy_above_hull_meV_per_atom": 240, "magnetic_order": "none"}, "run_times": {"this_property": ["Our DFT code, r²SCAN+rVV10 single point with density of states (48 atoms, 75 k-points, 847-point k-mesh for the density of states): 76 s on 16 vCPUs (AMD EPYC)."]}}